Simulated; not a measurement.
{"material": "amorphous W₅₁B₃₆Zr₁₃", "nominal_atomic_percent": {"B": 36.0, "W": 51.0, "Zr": 13.0}, "how_its_cells_were_made": "The learned potential PET-MAD-S 1.6 cooled 6 melts of about 100 atoms (starting temperature 4500 K) at 120 K/ps, with its pressure corrected to DFT's, to 45% of their starting temperature, and then to 300 K in a few ps. VASP, in r²SCAN at one k-point, without spin, then relaxed each glass's atoms and volume at 0 K. So fast a quench leaves more disorder than a real glass has, and the composition may really crystallise or unmix.", "cell": "Number 3 of 6. One cell's values scatter about the glass's.", "atoms_in_the_cell": {"B": 36, "W": 51, "Zr": 13}, "structure": {"method": "A learned potential's quench, relaxed in r²SCAN by VASP.", "cubic_cell_side_angstrom": 11.033, "positions_angstrom": {"B": [[9.49, 6.19, 5.21], [3.99, 2.62, 1.82], [6.03, 1.11, 8.24], [6.56, 0.33, 5.45], [9.97, 3.6, 3.33], [6.1, 5.76, 2.12], [1.75, 6.47, 9.59], [10.64, 3.36, 6.23], [10.27, 0.28, 9.42], [0.12, 6.69, 8.75], [8.49, 8.48, 7.47], [8.06, 9.88, 0.48], [0.98, 3.99, 7.02], [5.82, 5.85, 7.83], [7.69, 3.03, 0.56], [8.87, 8.33, 0.07], [0.62, 9.52, 5.07], [6.18, 7.51, 5.11], [0.58, 0.23, 5.04], [1.2, 6.15, 2.22], [8.33, 0.13, 5.32], [2.35, 6.64, 3.36], [4.69, 10.91, 2.98], [8.63, 10.8, 1.84], [8.47, 0.78, 8.63], [3.98, 9.38, 3.01], [6.52, 7.48, 2.01], [4.74, 9.1, 10.57], [3.08, 0.89, 7.61], [3.66, 8.38, 7.17], [3.2, 5.87, 4.68], [1.56, 9.33, 10.66], [6.57, 8.51, 3.58], [8.08, 3.93, 7.62], [5.33, 3.37, 2.74], [9.53, 7.64, 4.19]], "W": [[8.7, 9.7, 9.41], [4.45, 1.88, 9.51], [8.01, 8.86, 5.33], [7.11, 10.77, 3.44], [6.31, 10.81, 10.15], [7.64, 4.08, 2.48], [4.62, 6.6, 6.3], [5.73, 9.44, 1.53], [6.76, 2.25, 4.28], [8.63, 8.55, 2.24], [0.38, 8.03, 3.28], [4.79, 1.36, 6.4], [1.98, 9.92, 6.89], [7.55, 6.47, 3.74], [9.96, 10.41, 3.79], [5.45, 4.14, 0.57], [9.35, 4.27, 10.92], [9.19, 1.81, 2.24], [10.05, 5.16, 7.4], [4.4, 10.31, 8.39], [7.94, 6.33, 0.7], [7.1, 10.38, 7.36], [7.73, 1.83, 6.79], [8.57, 4.18, 5.19], [4.04, 1.85, 3.87], [9.9, 1.82, 4.92], [8.72, 1.1, 10.85], [2.41, 10.6, 3.92], [2.42, 8.09, 4.99], [4.67, 7.18, 3.32], [0.8, 4.56, 9.48], [3.22, 3.87, 5.71], [9.05, 7.08, 9.15], [7.58, 6.28, 6.64], [10.05, 2.51, 8.31], [5.52, 4.83, 4.44], [3.18, 4.48, 2.79], [5.11, 6.8, 0.31], [5.8, 3.81, 6.92], [1.37, 1.84, 6.24], [0.22, 8.96, 8.89], [0.46, 4.17, 1.5], [10.61, 7.78, 6.32], [7.21, 5.26, 9.32], [7.09, 2.66, 9.45], [2.98, 8.27, 9.48], [2.61, 3.08, 8.19], [2.69, 5.71, 0.47], [9.85, 5.8, 2.73], [2.67, 3.01, 0.13], [0.13, 2.1, 10.86]], "Zr": [[0.01, 7.09, 0.3], [10.77, 10.26, 0.8], [4.95, 9.58, 5.3], [6.15, 1.46, 1.44], [3.34, 0.14, 0.82], [4.07, 5.16, 9.13], [0.73, 4.98, 4.64], [2.57, 8.31, 1.54], [10.11, 10.73, 6.94], [6.11, 7.99, 8.78], [1.19, 1.89, 2.94], [1.94, 6.36, 7.2], [1.63, 0.42, 9.3]]}}, "density": {"method": "The volume that VASP's r²SCAN gave after the learned potential's quench.", "known_error": "Against 31 measured amorphous metals it was 3% high on average, and its root-mean-square error in a change was 9%.", "g_per_cm3": 13.5}, "resistivity": {"method": "Calculated by the Kubo–Greenwood formula, in r²SCAN without spin, by our plane-wave PAW DFT code, at 500 eV on a shifted 3×3×3 mesh. The formula's delta function is broadened to a half-width of 0.1 eV at 1/e of its height. The conductivity is averaged over the axes. The structure is VASP's relaxed one, with no thermal motion, so the temperature enters only by the Fermi function. Spin–orbit coupling, localisation beyond the cell, and a real sample's impurities, voids and surfaces are left out.", "known_error": "It narrowly missed our bar on 93 measured amorphous metals with under 40% of Mn, Fe and Co. It was about 10% low on average, and the root-mean-square error of the logarithm was 26% (32% among films), against 53% for one constant. By a split made afterwards, the 71 that are based on transition metals give 21% against 28%, with 83% of clearly different pairs in the right order, where our bar is 85%. All ten that measure over 300 µΩ cm came out at 0.4 to 0.7 of that. Only one of the 93 held nitrogen, and none was a boride or phosphide of an early transition metal.", "cautions": ["Some of these results are doubtful; see the notes after them."], "at_300_k_microohm_cm": 208.0, "at_other_broadenings_microohm_cm": {"0.05 eV": 249.0, "0.2 eV": 199.0, "0.4 eV": 184.0}, "notes_on_the_results": {"cautions": ["In this cell, the program found no broadening at which the conductivity is level at 300 K.", "Halving or doubling the broadening changes it by over a fifth, so it isn't converged.", "The ten checked alloys that were calculated at over 200 µΩ cm came out at 0.5 to 1.4 of their measured values, and mostly too low."]}}, "density_of_states": {"method": "Our sums over the same levels, in r²SCAN without spin, by our plane-wave PAW DFT code, each broadened by exp(−x²/s²) with s = 0.15 eV, and counting both spins.", "known_error": "It wasn't checked against measurements. A measured Sommerfeld coefficient is larger than the bare one, by the electrons' coupling to vibrations and spins.", "at_the_fermi_level_per_ev_and_atom": 0.43}, "run_times": ["r²SCAN ground state and Kubo–Greenwood sums in our DFT code (100 atoms): 155 s on 16 vCPUs (AMD EPYC)."]}